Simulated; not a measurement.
{"guest": "Rh", "face": "RhAl(110)", "about": "Rh in place of Al, from the face inwards. That bears on whether it gathers at the face of a growing film of RhAl, or is buried in it. The face was cut from the crystal with a = 2.99 Å, with Al and Rh outermost.", "method": "Plane-wave PAW DFT in VASP 6.6.1, with its usual datasets at 450 eV. rev-vdW-DF2 made the structures, from the proposals of the learned potential PET-MAD. RPBE, BEEF-vdW and r²SCAN+rVV10 are single points on those, with all lengths scaled to each one's own lattice. The face is an ideal one, in a small cell with no other defect, and energies are electronic unless they say otherwise. The slab is Al36Rh36, 10.7 Å thick with its lowest 24 atoms held, in a cell of 0.76 nm² by 24.1 Å. Its k-mesh is 3×3 for structures and 4×4 shifted for energies, which are extrapolated from a Gaussian smearing of 0.2 eV, and have a dipole correction. The slab's runs have no spin, and each state was tested for a magnet from one start in rev-vdW-DF2. Against rev-vdW-DF2's, lengths are +1.1% in RPBE, +0.7% in BEEF-vdW, -0.5% in r²SCAN+rVV10. The guest is counted from solid Rh, and the atom that it replaces from solid Al, which needn't be in equilibrium with this compound.", "search": "One Al atom was replaced in each of 3 of its planes. At each site, PET-MAD relaxed 32 starts up to 1.5 Å off the site, and DFT the lowest one or two that stayed within 2.4 Å of it and left the other atoms on theirs. Any structure in which whole planes of the film had slid was set aside, even if lower, since these values are for the unfaulted film. The guest may be lower between the atoms, on top of the face, or where a neighbour has filled the site, none of which is sought here, and nor is any barrier.", "known_errors": ["Our check against measurements, mostly quoted ones, had only lone atoms in pure metals, with no halogen and only two on a lattice site. It added the interstitials' zero-point energies. For the deepest H's energy against the enthalpy of solution in the bulk, in 14 cases (H), rev-vdW-DF2 was off by a mean 0.11 eV (24% of their mean size), and by 21% in the changes between them, which met our mark. The first figure is 42% in RPBE, 52% in BEEF-vdW and 23% in r²SCAN+rVV10. For the face's state against the deepest, beside the enthalpy of segregation, in 15 cases (C, S, Si and H), rev-vdW-DF2 was off by a mean 0.29 eV (23% of their mean size), and by 56% in the changes between them, which missed our mark. The first figure is 25% in RPBE, 25% in BEEF-vdW and 30% in r²SCAN+rVV10. Those on a lattice site were off by 0.70 eV (50%) and 0.75 eV (79%), against measurements that we had marked beforehand as weak.", "In random samples, the differences between a case's states and tops moved by a mean 0.01 eV (1% of their mean size) and at most 0.10 eV, in 174 cases, with two more k-points each way in rev-vdW-DF2. Lone atoms' formation energies then moved by a mean 0.01 eV (1% of their mean size) and at most 0.14 eV, in 171 cases. The Bader charges' grid wasn't tested.", "Our DFT code, a second code with its own datasets, differed on the energies between states and tops by a mean 0.02 eV (1% of their mean size) and at most 0.14 eV, in 122 cases, and in r²SCAN+rVV10 by a mean 0.02 eV (1% of their mean size) and at most 0.15 eV, in 122 cases. It didn't repeat the formation energies.", "On lattice sites, a larger slab moved those differences in rev-vdW-DF2 by a mean 0.11 eV (13% of their mean size) and at most 0.53 eV, in 18 cases, and the formation energies by a mean 0.09 eV (5% of their mean size) and at most 0.59 eV, in 20 cases.", "Between the atoms, a larger slab moved those differences in rev-vdW-DF2 by a mean 0.08 eV (4% of their mean size) and at most 0.37 eV, in 9 cases, and the formation energies by a mean 0.05 eV (4% of their mean size) and at most 0.20 eV, in 9 cases.", "With three times the starts, on the same potential, 1 of 119 states and 1 of 15 tops were new or over 0.05 eV lower."], "sites": [{"site_under_the_outermost_atoms_Å": 0.0, "the_guest_lies": "in the site", "formation_energy_eV": {"rev-vdW-DF2": 2.63, "RPBE": 2.35, "BEEF-vdW": 2.35, "r²SCAN+rVV10": 2.79, "range": "0.44 eV, 17% of their mean size", "signs": "agree"}, "energy_over_that_at_4.3_Å_eV": {"rev-vdW-DF2": -0.46, "RPBE": -0.6, "BEEF-vdW": -0.6, "r²SCAN+rVV10": -0.58, "range": "0.14 eV, 25% of their mean size", "signs": "agree"}, "in_rev-vdW-DF2": {"move_off_the_site_Å": 0.01, "height_over_the_clean_face's_outermost_atoms_Å": 0.01, "nearest_neighbours_Å": {"Rh": [2.66, 2.66, 2.67, 2.67, 2.71, 2.71], "Al": [2.82, 2.82, 3.05, 3.05]}, "bader_charge_e": -0.33, "largest_move_of_a_film_atom_Å": 0.17, "it_and_its_neighbours_Å": "Rh 0.00 0.00 0.01; Rh 2.57 -0.66 -0.20; Rh -2.57 0.66 -0.20; Rh -1.59 -2.13 -0.20; Rh 1.59 2.13 -0.20; Rh -0.49 1.39 -2.26; Rh 0.49 -1.40 -2.26; Al -0.94 2.66 -0.01; Al 0.94 -2.66 -0.01; Al 1.98 0.70 -2.19; Al -1.99 -0.70 -2.19"}}, {"site_under_the_outermost_atoms_Å": 2.2, "the_guest_lies": "in the site", "formation_energy_eV": {"rev-vdW-DF2": 3.01, "RPBE": 2.87, "BEEF-vdW": 2.88, "r²SCAN+rVV10": 3.28, "range": "0.41 eV, 14% of their mean size", "signs": "agree"}, "energy_over_that_at_4.3_Å_eV": {"rev-vdW-DF2": -0.08, "RPBE": -0.09, "BEEF-vdW": -0.07, "r²SCAN+rVV10": -0.09, "range": "0.02 eV, of values near zero", "signs": "agree"}, "in_rev-vdW-DF2": {"move_off_the_site_Å": 0.04, "height_over_the_clean_face's_outermost_atoms_Å": -2.14, "nearest_neighbours_Å": {"Rh": [2.58, 2.58, 2.63, 2.63, 2.63, 2.63, 2.69, 2.69], "Al": [2.92, 2.92, 2.95, 2.95, 2.97, 2.97]}, "bader_charge_e": -0.27, "largest_move_of_a_film_atom_Å": 0.12, "it_and_its_neighbours_Å": "Rh 0.00 0.00 -2.14; Rh 0.53 -1.49 -0.11; Rh -0.52 1.49 -0.11; Rh 1.51 2.16 -2.24; Rh -1.51 -2.16 -2.24; Rh 2.53 -0.73 -2.24; Rh -2.53 0.73 -2.24; Rh -0.51 1.43 -4.36; Rh 0.51 -1.43 -4.36; Al -1.95 -0.69 -0.08; Al 1.95 0.69 -0.08; Al -0.98 2.79 -2.19; Al 0.98 -2.79 -2.19; Al 1.96 0.69 -4.27; Al -1.96 -0.69 -4.27"}}, {"site_under_the_outermost_atoms_Å": 4.3, "the_guest_lies": "in the site", "formation_energy_eV": {"rev-vdW-DF2": 3.09, "RPBE": 2.96, "BEEF-vdW": 2.95, "r²SCAN+rVV10": 3.37, "range": "0.42 eV, 14% of their mean size", "signs": "agree"}, "in_rev-vdW-DF2": {"move_off_the_site_Å": 0.02, "height_over_the_clean_face's_outermost_atoms_Å": -4.29, "nearest_neighbours_Å": {"Rh": [2.61, 2.61, 2.64, 2.64, 2.64, 2.64, 2.66, 2.66], "Al": [2.94, 2.94, 2.94, 2.94, 2.95, 2.95]}, "bader_charge_e": -0.32, "largest_move_of_a_film_atom_Å": 0.09, "it_and_its_neighbours_Å": "Rh 0.00 0.00 -4.29; Rh -0.51 1.45 -2.18; Rh 0.51 -1.45 -2.18; Rh 2.54 -0.72 -4.32; Rh -2.54 0.72 -4.32; Rh 1.53 2.16 -4.32; Rh -1.53 -2.16 -4.32; Rh 0.51 -1.44 -6.47; Rh -0.51 1.44 -6.47; Al 0.98 -2.77 -4.30; Al -0.98 2.77 -4.30; Al 1.96 0.69 -2.21; Al -1.96 -0.69 -2.21; Al -1.96 -0.69 -6.39; Al 1.96 0.69 -6.39"}}], "run_times": ["rev-vdW-DF2 single points on a crystal at several volumes in VASP, 3 runs (1 to 2 atoms): 361 to 419 s each on 16 vCPUs (AMD EPYC).", "RPBE single points on a crystal at several volumes in VASP, 3 runs (1 to 2 atoms): 19 to 28 s each on 16 vCPUs (AMD EPYC, Intel Xeon).", "BEEF-vdW single points on a crystal at several volumes in VASP, 3 runs (1 to 2 atoms): 242 to 402 s each on 16 vCPUs (AMD EPYC, Intel Xeon).", "r²SCAN+rVV10 single points on a crystal at several volumes in VASP, 3 runs (1 to 2 atoms): 82 to 111 s each on 16 vCPUs (AMD EPYC).", "a search with the learned potential PET-MAD, 4 runs (72 atoms): 45 to 52 s each on 16 vCPUs (AMD EPYC).", "rev-vdW-DF2 relaxation of a slab in VASP, with the learned potential PET-MAD choosing the steps, 5 runs (72 atoms): 937 to 1,335 s each on 16 vCPUs (AMD EPYC, Intel Xeon).", "rev-vdW-DF2 single point on a slab in VASP, with Bader's charges by critic2, 4 runs (72 atoms): 408 to 964 s each on 16 vCPUs (AMD EPYC).", "RPBE, BEEF-vdW and r²SCAN+rVV10 single points on a slab in VASP, 4 runs (72 atoms): 2,614 to 3,523 s each on 16 vCPUs (AMD EPYC, Intel Xeon).", "rev-vdW-DF2 test for spin in VASP, 4 runs (72 atoms): 7,428 to 9,857 s each on 16 vCPUs (AMD EPYC, Intel Xeon)."]}